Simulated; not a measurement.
{"formula": "CuV3O8", "space_group": "Cm", "property": "electric field gradients and quadrupole couplings", "method": {"name": "r²SCAN", "program": "dft", "known_error": "In our tests on 74 crystals, none a known magnet or with a U, 83 quadrupole couplings lay typically 10% from the measured ones, but small ones can be far off, and in four salts with nearly degenerate d orbitals Fe's Mössbauer splittings were mostly 1.6 to 3 times too large."}, "notes": ["The gradients are for atoms at rest. Vzz is the tensor's principal value of largest size. A coupling is the size of eQVzz/h, for the isotope's tabulated quadrupole moment Q (Stone, IAEA, INDC(NDS)-0833, 2021). A site's number counts its element's sites in the structure's order.", "The gradients are those of the magnetic state, whose order, uneven filling of the orbitals or slight distortion can give a site a gradient or an asymmetry that the structure's symmetry forbids. Where it makes a site's atoms differ, the largest is given. An NQR line leaves out the hyperfine field of that order, which would split it.", "The remaining notes are on the crystal's structure and ground state.", "r²SCAN binds monovalent Cu in oxides too weakly against divalent Cu and the metal, by about 0.1 eV for each Cu atom in our test against measurement. So it makes Cu₂O unstable against CuO and Cu, though the real one is stable.", "Without a U, r²SCAN can turn an insulating oxide or halide with moments into a metal.", "r²SCAN can give a metal moments that are too large, or that the real one lacks, and can choose the wrong order."], "caution": "Some of these results are doubtful; see the notes after them.", "values": {"sites": {"Cu": {"Vzz_1e21_V_per_m2": 2.52, "asymmetry": 0.32, "Vzz_axis": "along a (towards a neighbouring O)", "isotope": "63Cu", "quadrupole_coupling_size_MHz": 13.4, "highest_NQR_line_MHz": 6.81}, "V1": {"Vzz_1e21_V_per_m2": -6.98, "asymmetry": 0.22, "isotope": "51V", "quadrupole_coupling_size_MHz": 8.77, "highest_NQR_line_MHz": 1.87}, "V2": {"Vzz_1e21_V_per_m2": 6.33, "asymmetry": 0.36, "isotope": "51V", "quadrupole_coupling_size_MHz": 7.95, "highest_NQR_line_MHz": 1.68}, "V3": {"Vzz_1e21_V_per_m2": 4.55, "asymmetry": 0.08, "isotope": "51V", "quadrupole_coupling_size_MHz": 5.73, "highest_NQR_line_MHz": 1.23}, "O1": {"Vzz_1e21_V_per_m2": -2.34, "asymmetry": 0.97, "isotope": "17O", "quadrupole_coupling_size_MHz": 1.45, "highest_NQR_line_MHz": 0.385}, "O2": {"Vzz_1e21_V_per_m2": -2.89, "asymmetry": 0.87, "isotope": "17O", "quadrupole_coupling_size_MHz": 1.79, "highest_NQR_line_MHz": 0.483}, "O3": {"Vzz_1e21_V_per_m2": -4.59, "asymmetry": 0.54, "isotope": "17O", "quadrupole_coupling_size_MHz": 2.84, "highest_NQR_line_MHz": 0.812}, "O4": {"Vzz_1e21_V_per_m2": -2.78, "asymmetry": 0.61, "isotope": "17O", "quadrupole_coupling_size_MHz": 1.72, "highest_NQR_line_MHz": 0.485}, "O5": {"Vzz_1e21_V_per_m2": -4.55, "asymmetry": 0.67, "isotope": "17O", "quadrupole_coupling_size_MHz": 2.81, "highest_NQR_line_MHz": 0.787}, "O6": {"Vzz_1e21_V_per_m2": -4.53, "asymmetry": 0.45, "isotope": "17O", "quadrupole_coupling_size_MHz": 2.8, "highest_NQR_line_MHz": 0.811}, "O7": {"Vzz_1e21_V_per_m2": -7.13, "asymmetry": 0.1, "isotope": "17O", "quadrupole_coupling_size_MHz": 4.41, "highest_NQR_line_MHz": 1.32}, "O8": {"Vzz_1e21_V_per_m2": -5.42, "asymmetry": 0.54, "isotope": "17O", "quadrupole_coupling_size_MHz": 3.36, "highest_NQR_line_MHz": 0.958}}}, "structure": {"cell": {"a": 12.062, "b": 3.422, "c": 7.543, "beta": 108.13}, "sites": [["Cu", "2a", 0, 0, 0], ["V", "2a", 0.0827, 0, 0.5011], ["V", "2a", 0.2924, 0, 0.0593], ["V", "2a", 0.3893, 0, 0.6026], ["O", "2a", 0.0568, 0, 0.2787], ["O", "2a", 0.1499, 0, 0.9669], ["O", "2a", 0.2465, 0, 0.5872], ["O", "2a", 0.3238, 0, 0.2843], ["O", "2a", 0.4512, 0, 0.8341], ["O", "2a", 0.575, 0, 0.5771], ["O", "2a", 0.8383, 0, 1.0063], ["O", "2a", 0.9255, 0, 0.5484]], "relaxed_in": "r²SCAN", "starting_structure": "a calculated one from the Materials Project"}, "ground_state": {"method": "r²SCAN", "program": "dft", "energy_above_hull_meV_per_atom": 53, "magnetic_order": "ferrimagnetic", "kind_of_order_is_decided_in_this_method": false}, "notes_on_the_results": {"notes": ["By Löwdin's projections, Cu's d orbitals hold 9.44 electrons, and dxy + dx²−y² − (dxz + dyz)/2 − dz² is +0.28, with z along the axis of Vzz. These counts move charge from anions to cations, so they compare only between sites with like neighbours, and to about 0.03 electron. A positive imbalance makes Vzz more positive, but uneven p orbitals, which aren't counted, often outweigh it.", "At V1, V2, V3, O1, O2, O3, O4, O5, O6, O7 and O8, a coarser mesh of k-points may change the gradient by up to a quarter, or by 0.04 × 10²¹ V/m² where it is small.", "Where the asymmetry is near 1, Vzz's sign and axis say little.", "The remaining notes are on the crystal's structure and ground state.", "The crystal's relaxation moved far from the starting structure.", "Another structure of this formula, one from OQMD in space group C2/m, lies 13 meV per atom below the crystal.", "The magnetic order is undecided, since the lowest states are too close to rank with confidence."]}, "run_times": {"this_property": ["r²SCAN single point with electric field gradients, 2 runs (12 atoms, spin-polarised): 82 s (768 k-points) and 2.4 min (1,536 k-points) on 16 vCPUs (AMD EPYC).", "r²SCAN single point (12 atoms, 768 k-points, spin-polarised): 1.7 min on 16 vCPUs (AMD EPYC).", "Together these used 88 vCPU-minutes."]}}